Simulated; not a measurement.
{"fragment": "CHC(C)O", "formula": "C3HO", "covered_by": "O*, 6 in the cell, or 5.6 a nm²", "face": "Rh(211)", "about": "Part of a network of reactions for the thermal atomic layer deposition of Rh on itself. The slab was cut from the crystal at rev-vdW-DF2's lattice (a = 3.811 Å), and is 8.4 Å thick, with its lowest 50% of atoms held. It has (111) terraces three atoms wide, between (100) steps. In rev-vdW-DF2's tests of this slab with Cl, CO and an adatom, a finer k-mesh than the energies' moved an energy of adsorption by up to 0.02 eV (1.3%), a wider cell (where the site was the same) by 0.006 eV (0.4%), and more held layers by 0.03 eV (1.7%), where the percentages are of those energies' mean size. The clean slab has no moment in rev-vdW-DF2, but r²SCAN+rVV10 has a magnetic state that is 2 meV an atom lower, which isn't used.", "method": "Plane-wave PAW DFT in our DFT code. rev-vdW-DF2 made the structures and vibrations, from starts that learned potentials proposed, and r²SCAN+rVV10, optB88-vdW and RPBE are single points on those structures. optB88-vdW is close kin to rev-vdW-DF2, so their agreement shows little. RPBE has no dispersion, so it binds large fragments too weakly, to the slab and to each other. A star marks what is adsorbed. Energies are electronic, with no zero-point energy unless they say so. PET-MAD ran with D3 dispersion. The slab is Rh72, with its lowest 36 atoms held, in a cell of 1.07 nm² by 25 Å, with a dipole correction. Its k-mesh is 2×2 shifted for structures and 3×3 for energies, which are extrapolated from a Gaussian smearing of 0.2 eV. Each energy had a search for lower electronic states. rev-vdW-DF2's also tested for a magnet, and the other methods have spin only where it found one. In a bond or a structure the slab's atoms are marked (s) and the layer's (l), and z is from the slab's highest atom under the layer alone. Atoms count as bonded within 1.22 times the sum of their covalent radii plus 0.1 Å, and hollows of different stacking aren't told apart. Wavenumbers are with the slab held still, so by the reduced mass the stretch of a bond to one of its atoms is too low, by up to about half where that atom is much the lighter. The layer is held still too, so the stretch of a heavy atom's bond to one of its light atoms can be several times too low. The layer's copies are spectators, and whatever the equation names is added to them. Every structure has that same count, which stay whole on the slab but are arranged anew, and its energy is taken against the layer alone, as its own search arranged it, which needn't be the lowest way. What is added can squeeze the spectators into the rest of a small cell, which can cost more than on a wide face at this coverage. Only a metal atom that is added, bare or in a complex, may bond to spectators, and not if one of its ligands is their like. Any other bond to one counts as another species, and so as another step. Whether such a layer would form, or last at a process's temperature, isn't tested here.", "the_layer_alone_in_rev-vdW-DF2": {"copies_by_their_bonds": {"O to 3 Rh": 6}}, "known_errors": ["Against 9 binding energies of H, O and small molecules on Ru, Rh and Ir, derived from measurements, the mean absolute error was 0.33 eV (29% of the mean size) in rev-vdW-DF2, 0.49 (43%) in r²SCAN+rVV10, 0.33 (29%) in optB88-vdW and 0.29 (25%) in RPBE. In rev-vdW-DF2, all of them were too strong. RPBE's error is mostly that of NH₃ and two alkanes, which it binds too weakly or not at all. In rev-vdW-DF2, 7 differences between them of over 0.2 eV (0.61 on average) were 25% off, and 100% had the right sign. So rev-vdW-DF2 missed our pass mark (0.2 eV and 25%, with differences under 50% off and 85% right in sign). Trends between faces are barely tested. No measured case had a halogen, a precursor or a large ligand, or was on Mo or a compound.", "That check is of clean faces. Among spectators only two values were checked, water's binding among O on Ru and CO's barrier to burning among O on Rh (with 0.44 of a layer, against the measured 0.5), and the mean absolute error was 0.18 eV (20% of the mean size) in rev-vdW-DF2, 0.33 (37%) in r²SCAN+rVV10, 0.18 (21%) in optB88-vdW and 0.27 (30%) in RPBE. These are too few for a pass.", "A lower arrangement may exist. A fragment that is no step's reactant has seldom had such a start.", "Of 161 random states and tops on covered faces, a search twice as long from another seed found one lower by over 0.1 eV for 29 (18%), by 1.12 eV at most, and only a higher one for 25. It found one for 1 of the 2 that had none.", "In 14 random cases with no spin in the narrower cells, VASP's r²SCAN+rVV10 gave the saddles' heights over their two ends within 0.008 eV of this program's on average (1.0% of their mean size), and 0.04 eV at worst."], "search": "The learned potential PET-MAD relaxed 68 starts, and then 48 changes to the lowest. Some were set aside, as it broke up (8 starts); it bonded to a spectator (4 starts); a spectator rose out of contact with the slab (2 starts). Another learned potential relaxed the lowest again. DFT relaxed 5 of the proposed structures.", "reaction": "3 CH4(g) + H2O(g) → CHC(C)O* + 6.5 H2(g)", "its_energy_eV": {"covered": {"rev-vdW-DF2": 4.3, "r²SCAN+rVV10": 4.72, "optB88-vdW": 4.34, "RPBE": 5.51, "range": "1.21 eV, 26% of their mean size (0.42 eV without RPBE)", "signs": "agree"}, "clean": {"rev-vdW-DF2": 3.45, "r²SCAN+rVV10": 3.77, "optB88-vdW": 3.48, "RPBE": 4.61}}, "rise_from_the_clean_face_eV": {"rev-vdW-DF2": 0.85, "r²SCAN+rVV10": 0.96, "optB88-vdW": 0.85, "RPBE": 0.9, "range": "0.11 eV, 12% of their mean size (0.11 eV without RPBE)", "signs": "agree"}, "in_rev-vdW-DF2": {"bonded": "C to 3 Rh; C to 2 Rh", "bonded_on_the_clean_face": "C to 3 Rh; C to 2 Rh", "bonds_to_the_slab_Å": {"C1–Rh(s)": [1.93, 1.98, 2.03], "C3–Rh(s)": [2.0, 2.06]}, "own_bonds_Å": {"C1–C2": 1.5, "C2–C3": 1.48, "C3–H4": 1.1, "C2–O5": 1.22}, "bader_charge_e": -0.48, "bader_charges_e": {"C1": -0.32, "C2": 1.0, "C3": -0.22, "H4": 0.09, "O5": -1.03}, "work_function_eV": {"the_layer_alone": 5.67, "with_it": 5.99}, "wavenumbers_cm-1": "56 198 305 368 408 419 631 662 669 807 915 1071 1111 1615 2984", "to_the_nearest_spectators_Å": ["C1–O(l) 2.87", "C3–O(l) 3.14", "C1–O(l) 3.18"], "structure_Å": "C1 0.00 0.00 -0.06; C2 -0.40 -0.38 1.33; C3 -1.33 -1.53 1.35; H4 -1.67 -1.87 2.34; O5 -0.03 0.23 2.32; Rh(s) -1.27 0.44 -1.51; Rh(s) 0.82 -1.31 -1.38; Rh(s) 1.24 1.30 -0.76; Rh(s) -2.71 -1.32 -0.09; Rh(s) -0.71 -3.02 0.08; O(l) 1.23 -2.58 0.26; O(l) -1.91 -4.53 0.59; O(l) 2.09 2.22 0.82"}, "run_times": ["a search for a fragment's layers with the learned potential PET-MAD (97 atoms): 5,657 s on 16 vCPUs (AMD EPYC).", "anneals by molecular dynamics, and relaxations with a learned potential, and not DFT (78 atoms): 107 s on one shared H100.", "relaxations with a learned potential, and not DFT, 2 runs (78 to 83 atoms): 2 s each on one shared H100.", "rev-vdW-DF2 relaxation of a slab in our DFT code, 10 runs (78 to 83 atoms): 67 to 212 s each on 16 vCPUs (AMD EPYC, Intel Xeon).", "rev-vdW-DF2 single point on a slab in our DFT code, with a search for lower electronic states, 4 runs (78 to 83 atoms): 56 to 1,757 s each on 16 vCPUs (AMD EPYC, Intel Xeon).", "a search for a fragment's poses with the learned potential PET-MAD (77 atoms): 440 s on 16 vCPUs (AMD EPYC).", "a search for a fragment's poses among spectators with the learned potential PET-MAD (83 atoms): 494 s on 16 vCPUs (AMD EPYC).", "r²SCAN+rVV10 single point on a slab in our DFT code, with a search for lower electronic states, 2 runs (78 to 83 atoms): 263 to 267 s each on 16 vCPUs (AMD EPYC).", "optB88-vdW single point on a slab in our DFT code, with a search for lower electronic states, 2 runs (78 to 83 atoms): 75 to 147 s each on 16 vCPUs (AMD EPYC, Intel Xeon).", "RPBE single point on a slab in our DFT code, with a search for lower electronic states, 2 runs (78 to 83 atoms): 69 to 105 s each on 16 vCPUs (AMD EPYC, Intel Xeon).", "rev-vdW-DF2 force constants of an adsorbate by finite differences in our DFT code (83 atoms): 1,773 s on 16 vCPUs (Intel Xeon)."]}